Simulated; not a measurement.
{"formula": "CaLaRhCu", "space_group": "Amm2", "property": "orbital make-up of the electronic states", "method": {"name": "r²SCAN, with Löwdin's projections of the states", "program": "our DFT code", "known_error": "In our tests on 61 crystals, our DFT code and VASP agreed within 0.05 eV on a centre and 1 point on a share nine times in ten, but another choice of orbitals often changes a share by 10 to 60% of itself, and typically moves a centre by 0.1 eV, or by 0.3 for an early metal's d and 0.7 for a metal's p."}, "notes": ["Our DFT code projects the states on free atoms' orbitals, made orthogonal by Löwdin's method, and our own script averages over energy, so counts and shares are approximate.", "A shell's centre is the mean energy of the middle 80% of its filled states, over all its element's atoms, and its marks are the means around their 10% and 90% points. Its count includes its share of the bonds, so a formally empty shell has one too.", "Energies are from the Fermi level, and states are counted down to −12 eV, or −17 for La 5d. A shell may have gaps between its marks, so its centre is a mean and needn't be a level. Weight in a distant band can pull a mark far out, and the centre too.", "Densities of states are of both spins, and are converged to about 5%, except beside narrow peaks and in dips. Those at the Fermi level are averaged over about 0.1 eV, so beside a steep edge they take in its tail.", "The rest of the states lies in shells that aren't named, such as most elements' outer s, or in no orbital, as between the atoms. Most metals' empty p shells aren't projected on, so their neighbours' counts and shares take in part of that weight.", "The empty d shell of Ca is projected on for the shares, and not for the counts.", "The d shells of Ca and La are wide enough to take in part of the neighbours' states, so their weight in the filled states and at the Fermi level can be too high.", "The f shell of La is empty in the free atom, so its count is mixed in from other states, and its weight in the filled states and at the Fermi level depends much on the projection."], "values": {"filled_shells": {"La 5d": {"electrons_per_atom": 2.3, "centre_eV": -2.19, "lower_mark_eV": -3.9, "upper_mark_eV": -0.5}, "La 4f": {"electrons_per_atom": 0.2, "centre_eV": -1.8, "lower_mark_eV": -3.4, "upper_mark_eV": -0.4}, "Rh 4d": {"electrons_per_atom": 8.6, "centre_eV": -2.23, "lower_mark_eV": -3.5, "upper_mark_eV": -1.4}, "Cu 3d": {"electrons_per_atom": 9.8, "centre_eV": -3.1, "lower_mark_eV": -3.5, "upper_mark_eV": -2.0}}, "states_at_the_fermi_level_per_eV_per_atom": 0.6, "mean_states_per_eV_per_atom_in_ranges_from_the_fermi_level": {"−1.5 to 0 eV": 0.57, "−0.3 to 0 eV": 0.52, "0 to 0.3 eV": 0.66, "0 to 1.5 eV": 0.83}, "shares_at_the_fermi_level_percent": {"La 5d": 33, "Ca 3d": 17, "Rh 4d": 12, "La 4f": 4, "Cu 3d": 2, "the rest": 33}, "states_at_the_fermi_level_per_eV_per_atom_of_its_element": {"Ca 3d": 0.4, "La 5d": 0.79, "La 4f": 0.086, "Rh 4d": 0.28, "Cu 3d": 0.055}}, "structure": {"cell": {"a": 4.127, "b": 4.033, "c": 11.288}, "sites": [["Ca", "2a", 0, 0, 0], ["La", "2b", 0.5, 0, 0.277], ["Rh", "2a", 0, 0, 0.7156], ["Cu", "2b", 0.5, 0, 0.5718]], "relaxed_in": "r²SCAN", "starting_structure": "a calculated one from the Alexandria database"}, "ground_state": {"method": "r²SCAN", "program": "our DFT code", "energy_above_hull_meV_per_atom": 28, "magnetic_order": "none"}, "notes_on_the_results": {"notes": ["Within 1.5 eV of the Fermi level the density of states, per eV and atom and averaged over about 0.1 eV, is highest (1.25) at +1.45 eV. Within 1.5 eV of the Fermi level it is lowest (0.14) at −0.65 eV."]}, "run_times": {"this_property": ["Our DFT code, r²SCAN single point with density of states, 2 runs (4 atoms, 9×9×9 k-mesh, 4,624-point k-mesh for the density of states): 26 to 30 s each on 16 vCPUs (AMD EPYC).", "Of these, the runs added for the analysis of the shells (methods run: r²SCAN) used 6.9 vCPU-minutes.", "Of these, the runs added for the analysis of the Fermi level (methods run: r²SCAN) used 8.0 vCPU-minutes.", "A calculation may also rest on runs that weren't added for it."]}}